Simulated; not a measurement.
{"formula": "Na2CaGdF8", "space_group": "I-4m2", "property": "relaxed structure and formation energy", "method": {"name": "r²SCAN", "program": "dft", "known_error": "On oxides and halides in our tests, it missed measured formation enthalpies by 0.07 eV per atom and volumes by 1% on average. Its competing phases and elements may have used any of our builds. Put on one zero, their energies agreed within 0.13 meV per atom in nine of ten, but about one magnetic run in fifty ended in another state."}, "notes": ["A learned potential took the relaxation's first steps, and DFT finished it. No distortion of lower symmetry was looked for, except any that an order of spins or orbitals brings, so the crystal may be unstable against one.", "The hull is built from a list of measured and predicted phases of these elements, in the same method. Most of those were relaxed by a learned potential and then loosely by DFT, which in a few left the potential's cell as it was.", "The states at the Fermi level are averaged over about 0.1 eV.", "A label such as Na1 counts that element's sites, in the structure's order.", "Our list of phases has no other structure of this formula, so none was compared.", "Without a U, r²SCAN can turn an insulating oxide or halide with moments into a metal.", "r²SCAN can choose the wrong magnetic order in a metal."], "structure": {"cell": {"a": 5.426, "c": 10.857}, "sites": [["Na", "2a", 0, 0, 0], ["Na", "2c", 0, 0.5, 0.25], ["Ca", "2b", 0, 0, 0.5], ["Gd", "2d", 0, 0.5, 0.75], ["F", "16j", 0.2374, 0.2551, 0.6274]], "relaxed_in": "r²SCAN", "before_relaxation": {"source": "a calculated one from the Alexandria database", "space_group": "I-4m2", "cell": {"a": 5.525, "c": 10.999}, "sites": [["Na", "2a", 0, 0, 0], ["Na", "2c", 0, 0.5, 0.25], ["Ca", "2b", 0, 0, 0.5], ["Gd", "2d", 0, 0.5, 0.75], ["F", "16j", 0.2352, 0.2554, 0.6275]]}}, "values": {"formation_energy_eV_per_atom": -3.48, "energy_above_hull_meV_per_atom": 60, "cohesive_energy_eV_per_atom": 4.75, "band_gap_eV": 0.0, "states_at_fermi_level_per_eV_per_atom": 0.57, "unenhanced_sommerfeld_coefficient_mJ_per_K2_per_mol_of_atoms": 1.34, "density_g_per_cm3": 4.11, "volume_Å3_per_atom": 13.32, "magnetic_order": "ferromagnetic", "kind_of_order_is_decided_in_this_method": true, "net_moment_μB_per_formula_unit": 6.0, "dimensions_of_bonding": 3, "is_polar": false, "nearest_neighbours_Å": {"Gd–F": 2.28, "Ca–F": 2.34, "Na–F": 2.39}, "neighbours": {"Na1": "8 F at 2.39 Å [NaF₈ cube]", "Na2": "8 F at 2.39 Å [NaF₈ cube]", "Ca": "8 F at 2.34 Å [CaF₈ cube]", "Gd": "8 F at 2.28 Å [GdF₈ cube]", "F": "1 Gd at 2.28 Å, 1 Ca at 2.34 Å and 2 Na at 2.39 Å"}, "shortest_distances_of_other_pairs_Å": {"Na–Ca": 3.84, "Na–Gd": 3.84, "Na–Na": 3.84, "Ca–Gd": 3.84}, "lowest_mixture_of_other_formulas": [{"formula": "NaCaGdF6", "space_group": "P3", "share_of_atoms": 0.75, "formation_energy_eV_per_atom": -4.059, "structure_is_by_analogy": true}, {"formula": "NaF", "space_group": "Fm-3m", "share_of_atoms": 0.167, "formation_energy_eV_per_atom": -2.951, "structure_is_from": "the Materials Project"}, {"formula": "F2", "space_group": "C2/c", "share_of_atoms": 0.083, "formation_energy_eV_per_atom": -0.048, "structure_is_from": "the Materials Project"}], "energy_above_that_mixture_meV_per_atom": 60}, "notes_on_the_results": {"notes": ["Through its 8 F, each Na shares edges with 4 Na, 4 Ca and 4 Gd. Through its 8 F, Ca shares edges with 8 Na and 4 Gd. Through its 8 F, Gd shares edges with 8 Na and 4 Ca.", "The formation energy is relative to bcc Na, fcc Ca, ferromagnetic hcp Gd and F₂ molecules.", "Its Fermi level lies about 0.3 eV below a gap of about 5.2 eV, with 1 hole between them for every 12 atoms."]}, "run_times": {"relaxation_and_ground_state": ["The learned potential PET-OMat, first guess at the structure, which DFT may not use (12 atoms): 7 s on 4 vCPUs (AMD EPYC).", "r²SCAN single point, 6 runs (12 atoms, spin-polarised): from 14 s (75 k-points) to 23 s (147 k-points, light settings) on 4 vCPUs (Intel Xeon), summing to 2.0 min.", "r²SCAN single point, 8 runs (spin-polarised): from 7 s (24 atoms, 108 k-points, light settings) to 1.9 min (48 atoms, 196 k-points) on 16 vCPUs, summing to 4.1 min.", "r²SCAN relaxation, 3 runs (spin-polarised): from 15 s (12 atoms, 245 k-points, 5 steps) to 52 s (48 atoms, 196 k-points, 4 steps) on 16 vCPUs, summing to 90 s.", "r²SCAN single point with band energies, 2 runs (12 atoms, 784 k-points, spin-polarised): 10 s (bands at 14 k-points) and 30 s (bands at 153 k-points) on 16 vCPUs.", "Together these used 1.8 vCPU-hours."]}}